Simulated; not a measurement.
{"formula": "La4ZrSn3", "space_group": "I4/mcm", "property": "Mössbauer parameters", "of": {"nucleus": "119Sn"}, "method": {"name": "r²SCAN", "program": "dft", "known_error": "In our tests its isomer shifts missed 27 measured ones by 0.12 mm/s on average, and its splittings were typically a quarter off, and too large for tin(II)."}, "notes": ["The parameters are for atoms at rest. Velocities are for the γ ray of 23.87 keV. The splitting has the sign of eQVzz, for the excited level's tabulated quadrupole moment Q of −132 mb (Stone, IAEA, INDC(NDS)-0833, 2021). A site's number counts its element's sites in the structure's order.", "The hyperfine field rests on the calculated magnetic order, leaves out its orbital and dipolar parts, and isn't given as a value. At Sb in Pd₂MnSb it was 15% too large (Phys. Rev. C 13, OSTI 7362589).", "The isomer shift is against CaSnO₃ or SnO₂, from the density at the nucleus by a straight line that is fitted to the measured shifts of 27 sites. How well it ranks similar crystals hasn't been tested.", "Spin–orbit coupling is left out, which can move the gradients at and beside Sn. In our tests it moved some heavy elements' by next to nothing, and Bi's in Bi₂Se₃ by over half.", "The gradients are those of the magnetic state, whose order, uneven filling of the orbitals or slight distortion can give a site a gradient or an asymmetry that the structure's symmetry forbids.", "Where the asymmetry is near 1, the signs and Vzz's axis say little.", "The remaining notes are on the crystal's structure and ground state.", "r²SCAN can give a metal moments that are too large, or that the real one lacks, and can choose the wrong order."], "values": {"sites": {"Sn1": {"isomer_shift_mm_per_s": 1.93, "quadrupole_splitting_mm_per_s": -1.65, "Vzz_1e21_V_per_m2": 19.9, "asymmetry": 0, "Vzz_axis": "along c (towards a neighbouring Sn)", "contact_hyperfine_field_T": null}, "Sn2": {"isomer_shift_mm_per_s": 1.76, "quadrupole_splitting_mm_per_s": -0.4, "Vzz_1e21_V_per_m2": 4.28, "asymmetry": 0.95, "Vzz_axis": "along c", "contact_hyperfine_field_T": null}}, "mean_isomer_shift_mm_per_s": 1.82}, "structure": {"cell": {"a": 12.465, "c": 6.228}, "sites": [["La", "16k", 0.09, 0.2257, 0], ["Zr", "4b", 0, 0.5, 0.25], ["Sn", "4a", 0, 0, 0.25], ["Sn", "8h", 0.1485, 0.6485, 0]], "relaxed_in": "r²SCAN", "starting_structure": "a guess, made by putting other elements into another crystal's structure, and relaxing or resizing it with learned potentials"}, "ground_state": {"method": "r²SCAN", "program": "dft", "energy_above_hull_meV_per_atom": 4, "magnetic_order": "ferromagnetic"}, "notes_on_the_results": {"notes": ["At Sn1 the calculation gives a contact hyperfine field of −1.9 T, counted as positive along the crystal's net spin moment.", "At Sn2 the calculation gives a contact hyperfine field of −11.7 T, counted as positive along the crystal's net spin moment.", "By Löwdin's projections, Sn1's valence shell holds 1.36 s and 2.97 p electrons, of which the p orbital along the axis of Vzz holds 0.80 electrons, and the two across it 1.08 each on average; Sn2's valence shell holds 1.36 s and 3.17 p electrons, of which the p orbital along the axis of Vzz holds 1.04 electrons, and the two across it 1.07 each on average. These counts move charge from anions to cations, so they compare only between sites with like neighbours, and to about 0.03 electron. In our tests such counts followed large changes of a gradient, but not always those of about 10%. In a few test crystals an s electron was worth about +3.6 mm/s of shift, and a p electron −0.4."]}, "run_times": {"this_property": ["r²SCAN single point with electric field gradients, 2 runs (16 atoms, spin-polarised): 79 s (180 k-points) and 12 min (375 k-points) on 16 vCPUs (AMD EPYC).", "r²SCAN single point (16 atoms, 192 k-points, spin-polarised): 8.3 min on 16 vCPUs (AMD EPYC).", "Together these used 5.8 vCPU-hours."]}}